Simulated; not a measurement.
{"formula": "La3Pd2Pt2Ge4", "space_group": "Immm", "property": "optical response and colour of a metal", "method": {"name": "r²SCAN", "program": "dft", "known_error": "In our tests on 21 metals, its reflectance near 633 nm missed the measured one by 4 percentage points in the median, but by 19 to 28 in copper, TiN and AuAl₂, and in an earlier test by 38 in VN."}, "notes": ["The spectrum is that of independent particles, without local fields or spin–orbit coupling. The free electrons' damping isn't calculated, but taken as 0.1 eV. The transitions between bands are smeared by 0.1 eV, and their lifetimes, which would smooth peaks and dips, are left out.", "A reflectance is a flat surface's at normal incidence, and the colour is that of its mirror reflection in daylight. They and ε are means over polarisations. The film is free-standing and has that mean ε, and the sunlight is AM1.5G. The sphere is far smaller than the wavelength, and a value for a range is a mean over photon energy. The dip is the lowest clear local minimum from 390 to 750 nm, and its place is only rough.", "r²SCAN misplaces the f levels of La, so the transitions from or to them are unreliable.", "The lowest plasmon is taken as the first energy at which ε₁ rises through zero with an ε₂ under 2, or under 5 if that zero is sharp. The strongest peak of energy loss can lie far higher. Over 8 eV ε₁ often grazes zero, so the plasmon can be many eV wide, and another zero could have counted. Its energy hasn't been tested against measurement."], "values": {"unscreened_plasma_energy_of_free_electrons_eV": 3.48, "least_unscreened_plasma_energy_over_polarisations_eV": 2.79, "polarisation_of_plasmon_and_onset": "along a", "lowest_plasmon_eV": 12.89, "interband_onset_eV": null, "reflectance_percent": {"450 nm": 38, "550 nm": 37, "633 nm": 42, "650 nm": 44}, "permittivity_at_633_nm": {"ε1": 0.32, "ε2": 9.9}, "dip_in_reflectance": {"wavelength_nm": 420, "reflectance_percent": 35}, "interband_ε2": {"0.5 eV": 57, "0.75 eV": 39, "1 eV": 28, "1.25 eV": 18, "1.5 eV": 14, "2 eV": 9.5, "3 eV": 9.4, "5 eV": 8.6}, "colour_CIELAB": {"L*": 68, "a*": 3, "b*": 0, "C*": 3}, "sunlight_absorbed_by_an_opaque_piece_percent": 49, "daylight_through_a_10_nm_film_percent": 42, "width_of_hyperbolic_range_eV": 0.0, "absorption_of_a_small_sphere_in_water_um2_per_um3": {"400 to 700 nm": 18, "700 to 1350 nm": 8.4}, "mean_interband_ε2_from_800_to_2500_nm": 30}, "structure": {"cell": {"a": 4.262, "b": 4.398, "c": 25.125}, "sites": [["La", "2a", 0, 0, 0], ["La", "4j", 0.5, 0, 0.3514], ["Pd", "4j", 0.5, 0, 0.0973], ["Pt", "4i", 0, 0, 0.2484], ["Ge", "4i", 0, 0, 0.45], ["Ge", "4j", 0.5, 0, 0.1964]], "relaxed_in": "r²SCAN", "starting_structure": "a calculated one from the Open Quantum Materials Database"}, "ground_state": {"method": "r²SCAN", "program": "dft", "energy_above_hull_meV_per_atom": 57, "magnetic_order": "none"}, "notes_on_the_results": {"notes": ["The free electrons' plasma energy is 3.48 eV (4.1 along a, 3.4 along b and 2.8 along c). The plasmon is given for light polarised along a, where the crystal conducts best. That polarisation's ε₁ first rises through zero at 1.43 eV, but with an ε₂ of 9.7 that is too damped to count as a plasmon. The lowest zero that is sharp, or has little loss, is the plasmon at 12.89 eV.", "Up to 8 eV, the mean ε₂ of the transitions between bands has a local peak of 13 at 3.5 eV. For light polarised along a, the ε₂ of the transitions between bands is already over 1 at 0.3 eV, the lowest energy that is looked at, so no onset is given. A clear window, in which it stays under 1 just above the plasmon, is looked for only where the plasmon lies under 5 eV.", "At 633 nm, by axis, ε is 3.6 + 7.9i along a, 0.20 + 12i along b and −2.9 + 9.7i along c. Depending on the polarisation, it reflects 32% along a, 45% along b and 49% along c, a contrast of 17 points.", "The absorption of a small sphere of it in water has no strong, clear peak between 0.5 and 5 eV, but rises to 50 μm² per μm³ by 5 eV. The sphere's plasmon needs ε₁ near −3.5 and a small ε₂.", "From 1.26 eV to 2.25 eV, ε₁ is negative for one polarisation and positive for another, and that is the widest of several such stretches. But to count as hyperbolic it has to be larger in size than ε₂ in both, and no such range is 0.05 eV wide. Within that stretch it comes nearest at 1.91 eV, where ε is 3.0 + 8.2i along a, 0.05 + 13i along b and −3.5 + 9.9i along c.", "The remaining notes are on the crystal's structure and ground state.", "The crystal lies 57 meV per atom above another structure of this formula, one built by analogy with a form of La₃Rh₂Pt₂Ge₄, in space group Immm too but with its atoms arranged differently."]}, "run_times": {"this_property": ["r²SCAN single point with independent-particle optics (11 atoms, 240 k-points, 207 bands, k·p interpolation between the k-points): 4.4 min on 4 vCPUs (Intel Xeon)."]}}